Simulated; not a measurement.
{"conductor": "MoSi2 (C11b)", "space_group": "I4/mmm (139)", "shape": "a free-standing (110) film", "atoms_in_the_bare_cut's_repeat": "Mo4Si8", "nominal_thickness_nm_at_r²SCAN's_lattice": 0.91, "series": ["The (110) films of MoSi2 (C11b)"], "about": "The ballistic conductance counts the channels that are open along the current, with the atoms at rest. It's the most that this perfect periodic structure could pass, with ideal contacts, and isn't a resistivity: a real line conducts far less once it's longer than a mean free path, and roughness can scatter its surface's states most.", "method": "Plane-wave PAW DFT in VASP, in r²SCAN, PBEsol, RPBE and PBEsol+SOC, at 450 eV, with the datasets Si and Mo_pv, about 15 Å of vacuum and no dipole correction. The structure is r²SCAN's, and in PBEsol and RPBE it's scaled evenly to that method's own bulk volume, without being relaxed again. PBEsol+SOC adds spin–orbit coupling to PBEsol's converged potential, without further self-consistency. The self-consistent run, which gives the work function, has a Gaussian smearing of 0.06 eV, and k-points that span 60 Å or more. In its fixed potential we took the bands and their slopes at 568 k-points in r²SCAN, on a mesh that is 2 times as fine near the Fermi level. Our own script then continued each level linearly across its cell of that mesh, found the chemical potential at 300 K, and averaged the number of open channels over the electrons' energies. The bulk's values are calculated likewise, along the same direction. The nominal thickness is that of a layer that holds the conductor's atoms at the bulk's mean volume for an atom. The excess energy is at 0 K, over as much of the bulk crystal as its atoms make. 1 fΩ m² is 10⁻¹⁵ Ω m², and one quantum is 77.5 µS.", "structure_found_by": "It's a flat cut through the crystal. It keeps r²SCAN's bulk lattice along its plane, in the shortest repeat. PBEsol relaxed all its atoms, both as cut and from a shaken start with no symmetry. The shaken one ended no lower, to within 5 meV, so r²SCAN then relaxed the other. Longer repeats and other packings weren't searched, so it needn't be the lowest form, and a real film might reconstruct or break up. r²SCAN's relaxation has 0.1 eV of smearing, and k-points that span 40 Å or more. With those it also tried a start with parallel moments and one with mixed signs. No moment of 0.1 μB stayed that lowers the cell by 3 meV, so the final runs start with no spin.", "tests": "Our sums gave free electrons' exact conductance within 1% in one, two and three dimensions, but they can miscount at a node or a small gap, usually upwards, unless the mesh there is very fine. Several metals' bulk conductances are within about 1% of those that a second code, our DFT code, gave by another method, and CoSi's and CuAl2's within 3%. A finer mesh moved most tested bulks' by at most about 1%. In seven films, of Cu, Ru, Mo, NiAl, MoP, CoSi and NbAs, a cutoff of 600 eV, 5 Å more vacuum, denser k-points or a finer mesh for the bands moved r²SCAN's conductance by at most 1.1%, its excess energy by 0.4% and its work function by 0.03 eV (0.7%). ", "lab_check": "The conductance hasn't been checked against measurements. The work functions missed our check, on 24 clean faces of ten elements, in films of 1.5 nm or more, against Derry, Kern and Worth's recommended values (as arXiv:1902.07811 quotes them). On average r²SCAN's were 0.28 eV (5.9%) off, PBEsol's 0.20 eV (4.2%) and RPBE's 0.41 eV (8.7%), mostly too low, where our mark was 5%. Their changes between faces were 38 to 43% off, against a mark of 35%, though about 89% had the right sign.", "results": {"r²SCAN": {"ballistic_conductance_along": {"[1-1-1]": {"in_quanta_of_2e2_over_h_per_nm_of_width": 4.64, "per_area_of_the_cross_section_per_fOhm_m2": 0.397, "the_bulk's_per_fOhm_m2": 0.135, "over_the_bulk's": 2.93, "quanta_with_the_chemical_potential_shifted_by_eV": {"-0.2": 6.07, "-0.1": 5.11, "+0.1": 4.3, "+0.2": 4.35}, "conductivity_over_the_bulk's_if_all_states_had_one_lifetime": 1.95}, "[1-10]": {"in_quanta_of_2e2_over_h_per_nm_of_width": 5.38, "per_area_of_the_cross_section_per_fOhm_m2": 0.46, "the_bulk's_per_fOhm_m2": 0.113, "over_the_bulk's": 4.09, "quanta_with_the_chemical_potential_shifted_by_eV": {"-0.2": 5.54, "-0.1": 5.05, "+0.1": 5.37, "+0.2": 5.59}, "conductivity_over_the_bulk's_if_all_states_had_one_lifetime": 3.33}}, "density_of_states_at_the_chemical_potential_per_eV_and_atom_of_the_conductor": 0.308, "the_bulk's_density_of_states": 0.0679, "work_function_eV": 4.13, "excess_energy_eV_per_atom": 0.421, "excess_energy_per_nominal_surface_J_m2": 2.28}, "PBEsol": {"lengths_scaled_by": 0.9975, "ballistic_conductance_along": {"[1-1-1]": {"in_quanta_of_2e2_over_h_per_nm_of_width": 4.96, "per_area_of_the_cross_section_per_fOhm_m2": 0.425, "the_bulk's_per_fOhm_m2": 0.156, "over_the_bulk's": 2.73, "quanta_with_the_chemical_potential_shifted_by_eV": {"-0.2": 6.76, "-0.1": 5.88, "+0.1": 4.65, "+0.2": 5.26}, "conductivity_over_the_bulk's_if_all_states_had_one_lifetime": 1.91}, "[1-10]": {"in_quanta_of_2e2_over_h_per_nm_of_width": 5.91, "per_area_of_the_cross_section_per_fOhm_m2": 0.507, "the_bulk's_per_fOhm_m2": 0.122, "over_the_bulk's": 4.17, "quanta_with_the_chemical_potential_shifted_by_eV": {"-0.2": 5.9, "-0.1": 6.07, "+0.1": 5.8, "+0.2": 6.94}, "conductivity_over_the_bulk's_if_all_states_had_one_lifetime": 3.43}}, "density_of_states_at_the_chemical_potential_per_eV_and_atom_of_the_conductor": 0.333, "the_bulk's_density_of_states": 0.0801, "work_function_eV": 4.26, "excess_energy_eV_per_atom": 0.446, "excess_energy_per_nominal_surface_J_m2": 2.43}, "RPBE": {"lengths_scaled_by": 1.0085, "ballistic_conductance_along": {"[1-1-1]": {"in_quanta_of_2e2_over_h_per_nm_of_width": 4.82, "per_area_of_the_cross_section_per_fOhm_m2": 0.408, "the_bulk's_per_fOhm_m2": 0.145, "over_the_bulk's": 2.81, "quanta_with_the_chemical_potential_shifted_by_eV": {"-0.2": 6.62, "-0.1": 5.63, "+0.1": 4.43, "+0.2": 5.05}, "conductivity_over_the_bulk's_if_all_states_had_one_lifetime": 1.88}, "[1-10]": {"in_quanta_of_2e2_over_h_per_nm_of_width": 5.7, "per_area_of_the_cross_section_per_fOhm_m2": 0.483, "the_bulk's_per_fOhm_m2": 0.116, "over_the_bulk's": 4.17, "quanta_with_the_chemical_potential_shifted_by_eV": {"-0.2": 5.73, "-0.1": 5.69, "+0.1": 5.46, "+0.2": 6.32}, "conductivity_over_the_bulk's_if_all_states_had_one_lifetime": 3.37}}, "density_of_states_at_the_chemical_potential_per_eV_and_atom_of_the_conductor": 0.355, "the_bulk's_density_of_states": 0.0802, "work_function_eV": 4.05, "excess_energy_eV_per_atom": 0.377, "excess_energy_per_nominal_surface_J_m2": 2.01}, "PBEsol+SOC": {"lengths_scaled_by": 0.9975, "ballistic_conductance_along": {"[1-1-1]": {"in_quanta_of_2e2_over_h_per_nm_of_width": 4.71, "per_area_of_the_cross_section_per_fOhm_m2": 0.404, "the_bulk's_per_fOhm_m2": 0.155, "over_the_bulk's": 2.61, "quanta_with_the_chemical_potential_shifted_by_eV": {"-0.2": 6.61, "-0.1": 5.65, "+0.1": 4.56, "+0.2": 5.11}, "conductivity_over_the_bulk's_if_all_states_had_one_lifetime": 1.77}, "[1-10]": {"in_quanta_of_2e2_over_h_per_nm_of_width": 5.38, "per_area_of_the_cross_section_per_fOhm_m2": 0.461, "the_bulk's_per_fOhm_m2": 0.121, "over_the_bulk's": 3.81, "quanta_with_the_chemical_potential_shifted_by_eV": {"-0.2": 5.7, "-0.1": 5.54, "+0.1": 5.68, "+0.2": 6.8}, "conductivity_over_the_bulk's_if_all_states_had_one_lifetime": 3.02}}, "density_of_states_at_the_chemical_potential_per_eV_and_atom_of_the_conductor": 0.33, "the_bulk's_density_of_states": 0.08}}, "agreement_on_the_conductance_per_area": {"[1-1-1]": {"range_across_methods_as_percent_of_their_mean": 7, "it_is": "above the bulk's in every method"}, "[1-10]": {"range_across_methods_as_percent_of_their_mean": 10, "it_is": "above the bulk's in every method"}}, "inside_the_film": {"about": "In r²SCAN. The shares of the conductance along [1-1-1] weigh each state by its projections on the atoms' spheres, which favour d orbitals.", "layers": 4, "spacings_of_the_top_layers_in_the_bulk_and_here_A": [[2.265, 2.218], [2.265, 2.281], [2.265, 2.218]], "percent_of_the_conductance_by_layer_from_the_top": [["MoSi2", 44.7], ["MoSi2", 5.3], ["MoSi2", 5.3], ["MoSi2", 44.7]]}, "structure_in_r²SCAN": {"repeat_A": [[4.5187, 0.0, 0.0], [2.2478, 3.9199, 0.0]], "currents'_directions": {"[1-1-1]": [1.0, 0.0, 0.0], "[1-10]": [0.501, -0.865, 0.0]}, "atoms_A": [["Si", 1.099, 0.636, 7.518], ["Si", 5.668, 3.283, 7.518], ["Mo", 3.383, 1.96, 7.589], ["Si", 4.498, 2.606, 9.748], ["Si", 2.268, 1.314, 9.748], ["Mo", 0.0, 0.0, 9.782], ["Si", 1.115, 0.646, 12.052], ["Si", 5.651, 3.274, 12.052], ["Mo", 3.383, 1.96, 12.018], ["Si", 4.482, 2.596, 14.282], ["Si", 2.285, 1.323, 14.282], ["Mo", 0.0, 0.0, 14.211]]}, "run_times": ["r²SCAN relaxation of a bulk crystal, in VASP, 2 runs (3 atoms): 66 to 120 s each on 16 vCPUs (AMD EPYC).", "r²SCAN bands of a bulk crystal, in VASP (3 atoms): 1,870 s on 32 vCPUs (AMD EPYC).", "PBEsol relaxation of a bulk crystal, in VASP, 2 runs (3 atoms): 22 to 82 s each on 16 vCPUs (AMD EPYC).", "PBEsol bands of a bulk crystal, in VASP (3 atoms): 636 s on 32 vCPUs (AMD EPYC).", "RPBE relaxation of a bulk crystal, in VASP, 2 runs (3 atoms): 21 to 88 s each on 16 vCPUs (AMD EPYC).", "RPBE bands of a bulk crystal, in VASP (3 atoms): 575 s on 32 vCPUs (AMD EPYC).", "PBEsol bands with spin–orbit coupling of a bulk crystal, in VASP (3 atoms): 6,465 s on 32 vCPUs (AMD EPYC).", "PBEsol relaxation of a film, in VASP, 2 runs (12 atoms): 254 to 298 s each on 16 vCPUs (AMD EPYC).", "r²SCAN relaxation of a film, in VASP (12 atoms): 661 s on 16 vCPUs (AMD EPYC).", "r²SCAN single point of a film, in VASP, 2 runs (12 atoms): 1,040 to 1,229 s each on 16 vCPUs (AMD EPYC).", "r²SCAN bands of a film, in VASP (12 atoms): 4,993 s on 16 vCPUs (AMD EPYC).", "r²SCAN single point of a bulk crystal, in VASP (3 atoms): 159 s on 16 vCPUs (Intel Xeon).", "PBEsol bands of a film, in VASP (12 atoms): 2,149 s on 16 vCPUs (AMD EPYC).", "PBEsol single point of a bulk crystal, in VASP (3 atoms): 127 s on 16 vCPUs (AMD EPYC).", "RPBE bands of a film, in VASP (12 atoms): 2,175 s on 16 vCPUs (AMD EPYC).", "RPBE single point of a bulk crystal, in VASP (3 atoms): 90 s on 16 vCPUs (Intel Xeon).", "PBEsol bands with spin–orbit coupling of a film, in VASP (12 atoms): 7,636 s on 16 vCPUs (Intel Xeon)."]}